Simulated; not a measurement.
{"formula": "ZnO", "space_group": "P6_3mc", "property": "point defect", "of": {"defect": "Ge on Zn's site"}, "method": {"name": "HSE06 supercell at one k-point, with the atoms relaxed from where r²SCAN left them after a search in PBEsol, and corrected for its size, with r²SCAN's changes of energy in a larger supercell of 140 atoms", "program": "VASP 6.6.1, with our DFT code for the band gap and the permittivities, and pydefect 0.10.1 for the correction", "known_error": "This sort of defect wasn't checked systematically, but donors' levels deeper than 0.1 eV were 0.3 eV from measured ones on average, and anion vacancies' 0.5 eV; those tests had no larger supercell and no relaxation in the hybrid. This method failed a later check on impurities of many sorts, though it would have passed without the cases in Ge. It missed 11 of 52 measured levels, and we allowed at most a fifth. With each missed one put at a band edge, it was off by 17% of the gap on average, and a guess of mid-gap by 24%. That leaves out 54 more, which it hadn't settled or hadn't been run for. Of the 33 in hosts other than Ge it missed 2, and was off by 9%, against that guess's 24%."}, "notes": ["Charges from +2 to 0 were calculated, in a supercell of 72 atoms whose images lie 9.7 Å apart. There, at one mean-value k-point, away from Γ, VASP relaxed ten defect structures with PBEsol, and then, with r²SCAN, the best at each charge that the defect held. A relaxation stops, often at its first step in the second functional, once it is predicted to gain under 4 meV more in the first or 8 meV in the second, and that gain is counted. One that runs out of steps may have up to 50 meV left. The size correction (after Kumagai and Oba) uses a static permittivity of 8.8 to 9.7 by axis.", "Only the nearest neighbours are listed, so longer bonds may be left out.", "The remaining notes are on the crystal's structure and ground state.", "The gap of an oxide of Zn, Cd, In or tetravalent Sn in r²SCAN is often half the real one."], "caution": "Some of these results are doubtful; see the notes after them.", "structure": {"cell": {"a": 3.235, "c": 5.212}, "sites": [["Zn", "2b", "1/3", "2/3", 0], ["O", "2b", "1/3", "2/3", 0.3795]], "relaxed_in": "r²SCAN", "starting_structure": "a measured one from the Crystallography Open Database"}, "values": {"host_band_gap_eV": 2.53, "stable_charges": [2, 1, 0], "further_charges_may_be_stable": true, "transition_levels": [{"charges": "+2/+1", "above_valence_band_eV": 2.4, "below_conduction_band_eV": 0.13, "kind": "shallow donor"}, {"charges": "+1/0", "above_valence_band_eV": 2.49, "below_conduction_band_eV": 0.03, "kind": "shallow donor"}]}, "ground_state": {"method": "r²SCAN", "program": "our DFT code", "energy_above_hull_meV_per_atom": 0, "magnetic_order": "none"}, "notes_on_the_results": {"notes": ["VASP then relaxed the perfect cell and two of the defect's structures in HSE06, on the same lattice. The perfect cell's atoms hardly moved. The valence-band top is the perfect cell's highest level, moved by r²SCAN's step from its k-point to the true top, and the gap of 2.5 eV is HSE06's by our DFT code.", "With r²SCAN, VASP also relaxed the states that are stable or nearly so in a larger supercell, of 140 atoms whose images lie 12.4 Å apart, and corrected them likewise. That changed their energies by −0.08 eV at +2. HSE06 wasn't run in that cell, and its energies at those charges are given the same changes.", "As the Fermi level rises through the gap, the defect's charge goes from +2 to +1, then 0. (+2/+1) is shallow: no deeper state of its electron was found, and a hydrogen-like model with a calculated band mass of 0.2 free-electron masses binds it by roughly 0.13 eV. (+1/0) is shallow: no deeper state of its electron was found, and a hydrogen-like model with a calculated band mass of 0.2 free-electron masses binds it by roughly 0.034 eV. No negative state was found to be stable in the gap.", "Counting from the valence-band top, the study from r²SCAN's energies, in the same gap, has (+2/+1) shallow, about 0.13 eV from the conduction-band bottom by a hydrogen-like model; (+1/0) shallow, about 0.034 eV from the conduction-band bottom by a hydrogen-like model.", "At a charge of +2, it has 4 O at 1.79 Å, where Zn had 4 O at 1.97 Å.", "In HSE06 some of the charge is in a band at a charge of +1, so that state is left out.", "The defect's own relaxation in HSE06 gained 0.01 eV at +2.", "No run was made at a negative charge, since the search stops where PBEsol shows no level of the defect's own for more electrons, so such a state isn't ruled out.", "These further numbers aren't settled. A state at a charge of +1 isn't counted, since some of the charge is in a band. If it is counted, then by HSE06's own states, at +2 and +1, (+2/+1) lies 0.02 eV inside the conduction band. The energy of so spread an electron depends on the cell. At its one k-point, the perfect crystal's lowest empty level lies 0.88 eV above the conduction-band bottom, and the electron gains up to 0.15 eV by exchange with itself.", "A shallow level's depth isn't the hybrid's own, since the model takes its mass and permittivity from the study in r²SCAN. HSE06 often makes so wide a gap too narrow, by a few tenths of an eV or, in the widest, by over 2 eV, so levels may lie further from one edge or both than is given, and one just inside the true gap may be missed.", "The functionals r²SCAN and HSE06 agree that this defect can turn positive (a donor level), and that it is stable at a charge of +2, +1 and 0. A level counts here however deep it is, and needn't dope the crystal. Further charges may be stable in each. Of the levels that can be compared, (+2/+1) differs most: r²SCAN and HSE06 make it shallow by the same hydrogen-like model, and differ by under 1% of the gap. These results aren't independent: the hybrid starts from r²SCAN's structures and spins and tries no other charge, and r²SCAN takes HSE06's band edges. The defect wasn't calculated in DD-RSH-CAM.", "Across a series of dopants on Zn's site in this crystal, r²SCAN and HSE06 mostly agree on the trend of the levels that both give as values. Among 14 dopants, 63 pairs of those levels have the same charges and lie at least 5% of the gap apart in some functional, and both put 62 of these pairs in the same order. That leaves out any level that one of them doesn't settle, on which they may agree less. On whether a dopant can turn positive, negative, both or neither anywhere in the gap, they agree for 13 of the 13 whose stable charges both give. DD-RSH-CAM has too few of those levels to be compared."]}, "run_times": {"this_property": ["Our DFT code, r²SCAN single point (4 atoms, 245 k-points): 4 s on 4 vCPUs (Intel Xeon Platinum 8488C).", "Our DFT code, HSE06 single point with band energies (4 atoms, 405 k-points, bands at 1 k-point): 16 s on 16 vCPUs (AMD EPYC).", "Our DFT code, r²SCAN single point with band energies (4 atoms, 486 k-points, bands at 4 k-points): 6 s on 4 vCPUs (Intel Xeon Platinum 8488C).", "Our DFT code, r²SCAN DFPT Γ-point phonons, permittivity and Born charges with their ground state (4 atoms, 600 k-points, further k-points of its own for the field's response): 44 s on 4 vCPUs (Intel Xeon).", "pydefect, finite-size charge corrections, 9 runs: 2 to 3 s each on 4 vCPUs, summing to 19 s.", "Its runs, timed or not, include those on the perfect crystal, and the semilocal search for the defect's structures."]}}